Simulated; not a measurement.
{"series": "Core levels after adsorption of HBr on bare oxides", "what_changes": "the oxide", "about": "These values are gathered from the members' own records, and the series may have further members that aren't given here. A pair of members is compared in the methods that have both. The methods disagree on it if two put it in opposite orders, each by more than any stated margin, and it's otherwise too close to tell if one is within that margin. Signs are counted likewise. A percentage is null where the mean size is within the margin. Agreement between methods doesn't show that they're right.", "quantities": [{"quantity": "Br 3d5/2 binding energy from the clean face's vacuum level, in eV", "methods_and_checks": ["Plane-wave PAW DFT in VASP 6.6.1, as the difference of total energies with and without a core hole, corrected on a surface for the hole's periodic images. Each functional takes the same structure, which r²SCAN+rVV10 in our DFT code relaxed, mostly from a learned potential's proposal. Each element's binding energies are tied to one measured line, so the functionals' agreement on their size shows little, and it's their changes between members that test them. The runs have a frozen core, and on our test molecules r²SCAN's 2p shifts of Al, Si, P and S were on average 6 to 7% larger than all-electron PySCF's, by up to 0.6 eV, and some metals' were off by as large a share or more. A small shift whose initial- and final-state parts nearly cancel can be off by a larger one. A member with unlike atoms of an element gives the sort that its note names. Unless the quantity names an element, that atom can be of another element from one member to the next, as the one that binds comes first. Outside metals each face has its own zero, its vacuum level, so a change of binding energy between faces includes that of their potentials, and spectra wouldn't show it as it stands. Members can differ in their site and coverage, and their own records have the known errors."], "members": [{"member": "bare anatase TiO₂(101)", "note": "3d5/2 of Br in HBr, bonded to H, and to Ti of the surface; its sort is unchecked against measurements", "r²SCAN": 76.78, "HSE06": 76.83, "PBEsol": 76.68}, {"member": "bare monoclinic ZrO₂(-111)", "note": "3d5/2 of Br in HBr, bonded to H, and to Zr of the surface; its sort is unchecked against measurements", "r²SCAN": 76.76, "HSE06": 76.8, "PBEsol": 76.67}, {"member": "bare monoclinic HfO₂(-111)", "note": "3d5/2 of Br in HBr, bonded to H, and to Hf of the surface; its sort is unchecked against measurements", "r²SCAN": 76.89, "HSE06": 76.92, "PBEsol": 76.8}], "agreement": {"margin": 0.1, "all methods": {"on_each_member's_sign": {"agree": 3, "disagree": 0}, "on_each_pair's_order": {"agree": 1, "disagree": 0, "too_close_to_tell": 2}}, "HSE06 against r²SCAN": {"on_each_member's_sign": {"agree": 3, "disagree": 0}, "on_each_pair's_order": {"agree": 1, "disagree": 0, "too_close_to_tell": 2}, "mean_difference": 0.04, "mean_absolute_difference_as_percent_of_the_mean_size": 0.1, "mean_absolute_difference_in_changes_between_members_as_percent_of_their_mean_size": null}, "PBEsol against r²SCAN": {"on_each_member's_sign": {"agree": 3, "disagree": 0}, "on_each_pair's_order": {"agree": 2, "disagree": 0, "too_close_to_tell": 1}, "mean_difference": -0.0933, "mean_absolute_difference_as_percent_of_the_mean_size": 0.1, "mean_absolute_difference_in_changes_between_members_as_percent_of_their_mean_size": null}}}, {"quantity": "shift from free HBr's Br bonded to H, in eV", "methods_and_checks": ["Plane-wave PAW DFT in VASP 6.6.1, as the difference of total energies with and without a core hole, corrected on a surface for the hole's periodic images. Each functional takes the same structure, which r²SCAN+rVV10 in our DFT code relaxed, mostly from a learned potential's proposal. Each element's binding energies are tied to one measured line, so the functionals' agreement on their size shows little, and it's their changes between members that test them. The runs have a frozen core, and on our test molecules r²SCAN's 2p shifts of Al, Si, P and S were on average 6 to 7% larger than all-electron PySCF's, by up to 0.6 eV, and some metals' were off by as large a share or more. A small shift whose initial- and final-state parts nearly cancel can be off by a larger one. A member with unlike atoms of an element gives the sort that its note names. Unless the quantity names an element, that atom can be of another element from one member to the next, as the one that binds comes first. Outside metals each face has its own zero, its vacuum level, so a change of binding energy between faces includes that of their potentials, and spectra wouldn't show it as it stands. Members can differ in their site and coverage, and their own records have the known errors."], "members": [{"member": "bare anatase TiO₂(101)", "note": "3d5/2 of Br in HBr, bonded to H, and to Ti of the surface; counted from free HBr's Br bonded to H; its sort is unchecked against measurements", "r²SCAN": -0.58, "HSE06": -0.53, "PBEsol": -0.68}, {"member": "bare monoclinic ZrO₂(-111)", "note": "3d5/2 of Br in HBr, bonded to H, and to Zr of the surface; counted from free HBr's Br bonded to H; its sort is unchecked against measurements", "r²SCAN": -0.6, "HSE06": -0.56, "PBEsol": -0.69}, {"member": "bare monoclinic HfO₂(-111)", "note": "3d5/2 of Br in HBr, bonded to H, and to Hf of the surface; counted from free HBr's Br bonded to H; its sort is unchecked against measurements", "r²SCAN": -0.47, "HSE06": -0.44, "PBEsol": -0.56}], "agreement": {"margin": 0.1, "all methods": {"on_each_member's_sign": {"agree": 3, "disagree": 0}, "on_each_pair's_order": {"agree": 1, "disagree": 0, "too_close_to_tell": 2}}, "HSE06 against r²SCAN": {"on_each_member's_sign": {"agree": 3, "disagree": 0}, "on_each_pair's_order": {"agree": 1, "disagree": 0, "too_close_to_tell": 2}, "mean_difference": 0.04, "mean_absolute_difference_as_percent_of_the_mean_size": 7.3, "mean_absolute_difference_in_changes_between_members_as_percent_of_their_mean_size": null}, "PBEsol against r²SCAN": {"on_each_member's_sign": {"agree": 3, "disagree": 0}, "on_each_pair's_order": {"agree": 2, "disagree": 0, "too_close_to_tell": 1}, "mean_difference": -0.0933, "mean_absolute_difference_as_percent_of_the_mean_size": 17.0, "mean_absolute_difference_in_changes_between_members_as_percent_of_their_mean_size": null}}}, {"quantity": "shift from the substrate's own line, of a surface atom that the species has changed, in eV", "methods_and_checks": ["Plane-wave PAW DFT in VASP 6.6.1, as the difference of total energies with and without a core hole, corrected on a surface for the hole's periodic images. Each functional takes the same structure, which r²SCAN+rVV10 in our DFT code relaxed, mostly from a learned potential's proposal. Each element's binding energies are tied to one measured line, so the functionals' agreement on their size shows little, and it's their changes between members that test them. The runs have a frozen core, and on our test molecules r²SCAN's 2p shifts of Al, Si, P and S were on average 6 to 7% larger than all-electron PySCF's, by up to 0.6 eV, and some metals' were off by as large a share or more. A small shift whose initial- and final-state parts nearly cancel can be off by a larger one. A member with unlike atoms of an element gives the sort that its note names. Unless the quantity names an element, that atom can be of another element from one member to the next, as the one that binds comes first. Outside metals each face has its own zero, its vacuum level, so a change of binding energy between faces includes that of their potentials, and spectra wouldn't show it as it stands. Members can differ in their site and coverage, and their own records have the known errors."], "members": [{"member": "bare anatase TiO₂(101)", "note": "2p3/2 of surface Ti bonded to 5 O, and to Br of the species; its sort is unchecked against measurements", "r²SCAN": -0.07, "HSE06": -0.13, "PBEsol": -0.07}, {"member": "bare monoclinic ZrO₂(-111)", "note": "3d5/2 of surface Zr bonded to 6 O, and to Br of the species; its sort is unchecked against measurements", "r²SCAN": 0.19, "HSE06": 0.21, "PBEsol": 0.17}, {"member": "bare monoclinic HfO₂(-111)", "note": "4f7/2 of surface Hf bonded to 6 O, and to Br of the species; its sort is unchecked against measurements", "r²SCAN": 0.28, "HSE06": 0.31, "PBEsol": 0.26}], "agreement": {"margin": 0.1, "all methods": {"on_each_member's_sign": {"agree": 2, "disagree": 0, "too_close_to_tell": 1}, "on_each_pair's_order": {"agree": 2, "disagree": 0, "too_close_to_tell": 1}}, "HSE06 against r²SCAN": {"on_each_member's_sign": {"agree": 2, "disagree": 0, "too_close_to_tell": 1}, "on_each_pair's_order": {"agree": 2, "disagree": 0, "too_close_to_tell": 1}, "mean_difference": -0.00333, "mean_absolute_difference_as_percent_of_the_mean_size": 20.4, "mean_absolute_difference_in_changes_between_members_as_percent_of_their_mean_size": 25.7}, "PBEsol against r²SCAN": {"on_each_member's_sign": {"agree": 2, "disagree": 0, "too_close_to_tell": 1}, "on_each_pair's_order": {"agree": 2, "disagree": 0, "too_close_to_tell": 1}, "mean_difference": -0.0133, "mean_absolute_difference_as_percent_of_the_mean_size": 7.4, "mean_absolute_difference_in_changes_between_members_as_percent_of_their_mean_size": 5.7}}}]}